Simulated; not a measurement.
{"formula": "(NH4)2ReBr6", "space_group": "Fm-3m", "property": "a calculation that gave no result", "of": {"calculation": "magnetocrystalline anisotropy", "settings": {"functional": "r2SCAN", "self-consistent": false}}, "method": {"name": "magnetocrystalline anisotropy, for the crystal as relaxed in r²SCAN+rVV10", "program": "dft"}, "notes": ["The remaining notes are on the crystal's structure and ground state.", "Without a U, the gap in r²SCAN+rVV10 of a compound with moments on an open d shell can be several times too narrow.", "The magnetic orders were compared without spin–orbit coupling, which is strong on Re, and can change which is lowest.", "r²SCAN+rVV10 can choose the wrong magnetic order, or give one to a crystal that really has none."], "caution": "The crystal's structure or ground state is in some doubt; see the notes after the results.", "structure": {"cell": {"a": 10.329}, "sites": [["N", "8c", 0.25, 0.25, 0.25], ["H", "32f", 0.3074, 0.3074, 0.3074], ["Re", "4a", 0, 0, 0], ["Br", "24e", 0.2434, 0, 0]], "relaxed_in": "r²SCAN+rVV10", "starting_structure": "a measured one from the Crystallography Open Database"}, "ground_state": {"method": "r²SCAN+rVV10", "program": "dft", "energy_above_hull_meV_per_atom": 0, "magnetic_order": "antiferromagnetic"}, "notes_on_the_results": {"notes": ["The anisotropy is not settled, since spin–orbit coupling cants the spins or mixes the levels too strongly for second variation to hold. Second variation gives K = 0.211 MJ/m³, which isn't given as a value. Spin–orbit coupling is added to the collinear state by second variation. In r²SCAN the spin moments within atomic spheres are Re ±1.96, Br ±0.03 μB. Without spin–orbit coupling, and on a rough k-mesh, the gap is about 1.5 eV. The finest k-mesh has 256 points, with 291 empty bands and a smearing of 0.05 eV.", "The remaining notes are on the crystal's structure and ground state.", "In its magnetic order, a distortion strains the crystal by up to 0.2%, which is averaged out in the structure that is given."]}, "run_times": {"this_calculation": ["r²SCAN single point with force-theorem magnetic anisotropy, 2 runs (34 atoms, 32 k-points, spin-polarised): 89 s and 95 s (256-point k-mesh for the non-self-consistent bands) on 16 vCPUs.", "pymatgen, Ewald sums of magnetic dipoles: 2 s on 4 vCPUs (AMD EPYC).", "Together these used 49 vCPU-minutes."]}}